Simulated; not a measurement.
{"formula": "Cd5TeS4", "space_group": "I-4m2", "property": "self-trapping of a carrier as a small polaron", "of": {"carrier": "electron"}, "method": {"name": "r²SCAN+rVV10 supercell at one k-point, searched from several distortions in PBEsol, with the carrier's self-interaction avoided by taking its energy from an orbital of the distorted, neutral cell and its forces from a run with a twentieth of it", "program": "VASP 6.6.1, with our DFT code for the permittivities", "known_error": "In 34 cases in oxides and halides, of which only three were free holes, it agreed with measurement on whether a carrier traps itself."}, "notes": ["A starting distortion around a single atom was calculated for Cd, and for no other element.", "Only a few of the crystal's bonds and sites were distorted, so a trap elsewhere isn't ruled out.", "The values leave out spin–orbit coupling.", "The remaining notes are on the crystal's structure and ground state.", "Without spin–orbit coupling, a narrow gap in r²SCAN+rVV10 of a compound of Sb, Te, Hg or Tl can be too wide as well as too narrow.", "With spin–orbit coupling a gap in r²SCAN+rVV10 is usually too narrow, so it needn't be nearer the real one than the gap without."], "caution": "The crystal's structure or ground state is in some doubt; see the notes after the results.", "values": {"trapping_energy_eV": 0.0}, "structure": {"cell": {"a": 4.256, "c": 29.538}, "sites": [["Cd", "2a", 0, 0, 0], ["Cd", "4e", 0, 0, 0.1896], ["Cd", "4e", 0, 0, 0.4056], ["Te", "2c", 0, 0.5, 0.25], ["S", "4f", 0, 0.5, 0.0472], ["S", "4f", 0, 0.5, 0.6418]], "relaxed_in": "r²SCAN+rVV10", "starting_structure": "a calculated one from the Materials Project"}, "ground_state": {"method": "r²SCAN+rVV10", "program": "our DFT code", "energy_above_hull_meV_per_atom": 23, "magnetic_order": "none"}, "notes_on_the_results": {"notes": ["The supercell has 50 atoms, and its images lie 9.5 Å apart. In that cell, at one mean-value k-point, away from Γ, VASP relaxed four starting distortions with PBEsol, in which none bound the electron, and then the likeliest of them with r²SCAN+rVV10. In r²SCAN+rVV10, at that k-point, the undistorted cell's lowest empty orbital is 47% on S, 44% on Cd and 9% on Te, counting only what lies within spheres about the atoms, which would miss much of it if it is s-like.", "No self-trapped electron was found. From the likeliest starting structure it spread too far to count as localised in both functionals, even when the forces that it exerts on the atoms were artificially increased. So the trapping energy is given as 0. A large polaron, wider than the cell, isn't ruled out.", "The remaining notes are on the crystal's structure and ground state.", "Learned potentials relaxed some other structures of this formula and put them higher, and DFT didn't calculate them, so one may still be lower."]}, "run_times": {"this_property": ["Our DFT code, r²SCAN single point, 2 runs (10 atoms): 16 s (49 k-points) and 19 s (144 k-points) on 4 vCPUs.", "Our DFT code, r²SCAN single point with band energies, 2 runs (10 atoms, 100 k-points): 25 s (bands at 16 k-points) and 37 s (bands at 75 k-points) on 4 vCPUs (AMD EPYC).", "Our DFT code, r²SCAN DFPT Γ-point phonons, permittivity and Born charges with their ground state (10 atoms, 100 k-points, 675-point k-mesh for the density and further k-points of its own for the field's response): 9 s on one H100 GPU."]}}